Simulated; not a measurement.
{"formula": "Np2AmO6", "space_group": "P-3m1", "property": "orbital make-up of the electronic states", "method": {"name": "r²SCAN+U (U = 1 eV on Np), with Löwdin's projections of the states", "program": "dft", "known_error": "We haven't tested it with a U on an f shell, and without a U another choice of orbitals often changes a share by 10 to 60% of itself, and typically moves a centre by 0.1 eV, or by 0.3 for an early metal's d and 0.7 for a metal's p."}, "notes": ["The DFT code projects the states on free atoms' orbitals, made orthogonal by Löwdin's method, and our own script averages over energy, so counts and shares are approximate.", "A shell's centre is the mean energy of the middle 80% of its filled states, over all its element's atoms, and its marks are the means around their 10% and 90% points. Its count includes its share of the bonds, so a formally empty shell has one too.", "What a shell has below the lowest energy that is counted, as in the 2s bands of N, O and F, is left out, so its count can be short.", "Energies are from the Fermi level, and states are counted down to −12 eV. A shell may have gaps between its marks, so its centre is a mean and needn't be a level. Weight in a distant band can pull a mark far out, and the centre too.", "The U lowers the filled states of the shell that it acts on and raises the empty ones, so these figures depend on its size.", "In reality the 5f states of Np and Am are much changed by spin–orbit coupling and by correlation, which are left out, so their figures are only a rough guide.", "Densities of states are of both spins, and are converged to about 5%, except beside narrow peaks and in dips. Those at the Fermi level are averaged over about 0.1 eV, so beside a steep edge they take in its tail.", "The rest of the states lies in shells that aren't named, such as most elements' outer s, or in no orbital, as between the atoms. Most metals' empty p shells aren't projected on, so their neighbours' counts and shares take in part of that weight.", "The d shells of Np and Am are wide enough to take in part of the neighbours' states, so their weight in the filled states and at the Fermi level can be too high.", "The remaining notes are on the crystal's structure and ground state.", "Nearly all the compounds of Am from which the hull is built are copies of like elements' compounds, so a missing competing phase is likelier than usual.", "A partly filled 5f shell has several states in r²SCAN, and a calculation can end in one that is up to 0.1 eV per atom above the lowest, with another gap and another ranking of the magnetic orders. In our tests against measurement, r²SCAN bound trivalent americium too weakly, by about 0.8 eV for each Am atom, and tetravalent by 0.4. So it can make americium divalent where it really isn't.", "The ground state's moments on neptunium and americium are the spins alone, without the orbital moments that spin–orbit coupling brings. The real moments on neptunium and americium, and their order, may be quite different, or they may vanish.", "r²SCAN+U can choose the wrong magnetic order, or give one to a crystal that really has none."], "caution": "The crystal's structure or ground state is in some doubt; see the notes after the results.", "structure": {"cell": {"a": 3.8, "c": 9.54}, "sites": [["Np", "2d", "1/3", "2/3", 0.3319], ["Am", "1a", 0, 0, 0], ["O", "2c", 0, 0, 0.2524], ["O", "2d", "1/3", "2/3", 0.0851], ["O", "2d", "1/3", "2/3", 0.5832]], "relaxed_in": "r²SCAN+U (U = 1 eV on Np)", "starting_structure": "a guess, made by putting other elements into another crystal's structure, with its cell estimated from like compounds, by learned potentials and a fit to DFT's volumes"}, "values": {"filled_shells": {"Np 6d": {"electrons_per_atom": 1.4, "centre_eV": -4.49, "lower_mark_eV": -5.5, "upper_mark_eV": -2.8}, "Np 5f": {"electrons_per_atom": 3.7, "centre_eV": -1.36, "lower_mark_eV": -3.6, "upper_mark_eV": -0.4}, "Am 6d": {"electrons_per_atom": 1.2, "centre_eV": -4.32, "lower_mark_eV": -5.3, "upper_mark_eV": -2.7}, "Am 5f": {"electrons_per_atom": 6.0, "centre_eV": -1.36, "lower_mark_eV": -3.3, "upper_mark_eV": -0.4}, "O 2p": {"electrons_per_atom": 4.7, "centre_eV": -3.52, "lower_mark_eV": -5.1, "upper_mark_eV": -2.0}}, "states_at_the_fermi_level_per_eV_per_atom": 0.26, "mean_states_per_eV_per_atom_in_ranges_from_the_fermi_level": {"−1.5 to 0 eV": 0.81, "−0.3 to 0 eV": 0.49, "0 to 0.3 eV": 0.27, "0 to 1.5 eV": 0.16}, "shares_at_the_fermi_level_percent": {"Am 5f": 46, "O 2p": 26, "Np 5f": 24, "Am 6d": 1, "Np 6d": 1, "the rest": 2}, "states_at_the_fermi_level_per_eV_per_atom_of_its_element": {"Np 6d": 0.006, "Np 5f": 0.28, "Am 6d": 0.025, "Am 5f": 1.08, "O 2p": 0.099}}, "ground_state": {"method": "r²SCAN+U", "program": "dft", "energy_above_hull_meV_per_atom": 6, "magnetic_order": "ferromagnetic", "kind_of_order_is_decided_in_this_method": false}, "notes_on_the_results": {"notes": ["Within 1.5 eV of the Fermi level the density of states, per eV and atom and averaged over about 0.1 eV, is highest (1.28) at −0.90 eV. It stays above half of that from −1.33 to −0.23 eV. Within 1.5 eV of the Fermi level it is lowest (0.040) at +0.65 eV.", "The remaining notes are on the crystal's structure and ground state.", "The magnetic order is undecided, since the lowest states are too close to rank with confidence.", "The electrons with a U may settle in several states, and this is the lowest that a search found in this cell.", "r²SCAN puts the filled 5f levels of americium too high and the empty ones too low, which can close a gap, and then makes its magnetic order unreliable. Such salts are usually insulators, so the real crystal may well have a gap."]}, "run_times": {"this_property": ["r²SCAN+U single point with density of states (9 atoms, 484 k-points, 2,800-point k-mesh for the density of states, spin-polarised): 24 s on 16 vCPUs (AMD EPYC)."]}}